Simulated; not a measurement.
{"material": "amorphous SiO₂/largely crystalline HfO₂ with an oxide layer of B, at 10.9×10¹⁴ cations/cm²", "family": "thinner and thicker dipole layers between amorphous silica and largely crystalline hafnia", "design": {"dopant": "B", "codopant": null, "share": 50, "cations": 12}, "added_cations_1e14_per_cm2": {"B": 10.88}, "method": "Learned potentials made this structure. NEP89 quenched the two films, and PET-MAD relaxed them, and then, with every mass set to 25 u, melted the middle of the stack at 5000 K, held it at 3200 K for 4.5 ps, cooled it to 1400 K in 9 ps and then to 100 K, and relaxed it. r²SCAN at 500 eV (PAW, Γ point, dipole correction) then relaxed it for up to 12 steps, towards 0.12 eV/Å. Atoms tagged 0 stayed where the potentials put them, and those tagged 2 moved as one body. The undoped stacks' and crystalline oxides' values were calculated beforehand in the DFT code, with the same PAW files. A threshold shift is the vacuum step of a blank, which is the same stack with a layer of HfO₂, less this stack's. The blank's layer has as many cations as this one. What HSE06 adds to the blank is taken from a blank with eight. No cell was tested for whether bonds still join the silica to the hafnia.", "check_against_measurements": "At this dose the method failed its check. With La, Al and Y, mean shifts from the blank were 0.37 V off, where predicting no shift gives 0.29, though the three came out in the measured order. From the stack with no layer, which wasn't the check's zero, they were 0.20 V off. The measured values were interpolated or scaled from other doses, and the other elements and quantities are unchecked at this one. No measured shift was compared for B.", "limits": "There is no silicon channel, gate metal or fixed charge, and the layer was put at the interface by hand. The potentials have no explicit long-range electrostatics. PET-MAD's energies favour large dipoles more than r²SCAN's do, so it probably exaggerates differences between layers. The slab's free faces can set its gap. The melt's height is fixed by an assumed volume for each oxide, which the added thickness mostly repeats.", "note": "This is one small glass. Its step scatters from glass to glass by 0.6 to 1.2 V, depending on the layer, so only the mean of many is a prediction. A state's shares are as the DFT code divides it among the atoms, and another division would give other shares.", "zero_of_the_shifts": "The blank only adds HfO₂ to HfO₂, which should shift nothing, yet its vacuum step lies 0.41 ± 0.05 V from that of the stack with no layer, for an unknown cause. So the zero of these shifts is unsure by about that much, and those from the blank were mostly more negative than the measured ones. This layer's mean shift is negative from the blank and positive from the stack with no layer, so the calculation doesn't show which way it moves a threshold.", "threshold_shift_of_all_cells_V": {"mean": -0.184, "standard_error": 0.105, "cells": 127, "mean_from_the_stack_with_no_layer": 0.22}, "r2SCAN": {"vacuum_step_hafnia_less_silica_eV": -0.966, "slab_gap_eV": 4.351, "highest_filled_state_shares": {"Si": 0.0, "O": 0.96, "Hf": 0.04, "B": 0.0}, "lowest_empty_state_shares": {"Si": 0.0, "O": 0.41, "Hf": 0.59, "B": 0.0}, "threshold_shift_V": -1.005, "largest_force_left_eV_per_angstrom": 0.348, "dopants": {"B": {"effective_coordination_number": 3.03, "oxygen_bond_angstrom": 1.378, "share_of_its_oxygens_on_Si": 0.13, "share_of_its_oxygens_on_Hf": 0.77}}, "Si_O_Si_bridges": 46, "oxygens_on_one_Si": 4, "O_O_bonds": 0}, "structure_from_the_learned_potentials": {"cell_angstrom": [10.5, 10.5, 30.0], "elements": "Si O Si O O Si Si O Si O O O O Si O Si O O O O Si O Si O O Si Si Si O O O O Si O O Si O O O Si O O O Si O Si O O O O O O O Si Si O O O O O O O Si Si Si O Si O O Si O O O Hf O O O Hf Hf O Hf O O O O O O O O O O Hf O O O Hf O O O Hf O O O O O Hf O O O Hf O Hf O Hf Hf O Hf O O O O O Hf Hf O Hf Hf O O O Hf O Hf Hf O O Hf O O O Hf O Hf Hf O B O O O O B O O O B O O B O O B B B B B O O B B O B O O O", "tags": "000011000110111111111010000111101010110101001101010011001110000000001100122111212212122122211111112122112221221221221211122211112212211221222111111111111111111111111111111111", "positions_angstrom": [[4.75, 7.036, 8.817], [2.42, 5.132, 6.071], [0.911, 1.338, 6.336], [9.968, 1.146, 5.567], [7.141, 0.683, 14.691], [7.187, 5.473, 9.471], [4.015, 5.354, 6.449], [6.361, 6.863, 9.027], [9.177, 10.267, 6.0], [10.272, 8.422, 10.018], [5.166, 2.118, 11.62], [8.077, 5.046, 8.17], [5.079, 4.161, 14.635], [4.059, 0.976, 11.033], [6.428, 4.088, 10.08], [9.996, 9.144, 11.459], [2.819, 5.078, 10.518], [8.077, 6.566, 13.329], [4.444, 0.916, 9.471], [2.254, 8.578, 9.651], [1.555, 4.739, 9.543], [4.184, 5.686, 8.058], [3.255, 8.418, 10.932], [8.884, 2.545, 8.282], [4.571, 6.675, 5.661], [6.017, 2.934, 6.424], [1.333, 4.062, 6.665], [8.227, 0.859, 10.911], [2.575, 7.375, 12.019], [4.346, 4.514, 17.792], [3.872, 9.851, 11.459], [9.097, 10.41, 7.64], [0.337, 3.909, 12.073], [2.568, 8.235, 5.68], [2.585, 1.572, 11.301], [8.727, 3.839, 7.309], [0.69, 10.197, 11.819], [7.02, 0.797, 9.854], [7.56, 3.459, 6.219], [8.1, 5.305, 12.267], [10.188, 4.301, 6.672], [7.794, 2.198, 11.712], [1.618, 2.688, 5.83], [0.97, 7.788, 9.033], [0.964, 6.19, 9.127], [1.428, 1.056, 12.332], [4.386, 8.223, 7.757], [0.486, 2.364, 12.556], [6.209, 0.022, 7.676], [9.641, 1.005, 10.106], [0.701, 8.116, 7.498], [10.209, 9.089, 5.48], [0.455, 3.954, 10.445], [2.709, 5.72, 12.032], [6.171, 10.5, 6.046], [0.667, 1.459, 7.936], [8.105, 5.893, 10.759], [6.792, 4.354, 12.548], [4.402, 7.458, 10.321], [5.818, 1.536, 5.585], [7.659, 10.104, 5.47], [1.819, 3.884, 8.186], [4.148, 8.184, 6.134], [5.887, 1.155, 8.786], [1.2, 8.951, 6.194], [4.926, 4.071, 6.032], [9.696, 1.158, 8.526], [5.078, 9.391, 5.545], [9.404, 4.435, 12.582], [6.454, 3.149, 11.46], [1.77, 10.483, 6.206], [5.759, 2.565, 7.995], [4.1, 2.212, 19.516], [4.37, 2.54, 24.106], [0.37, 9.544, 22.517], [7.061, 4.313, 20.947], [6.932, 1.091, 20.788], [5.742, 9.031, 18.074], [7.036, 7.79, 23.003], [0.87, 9.444, 14.734], [4.372, 6.039, 24.104], [3.227, 0.791, 24.527], [9.618, 7.347, 20.299], [5.669, 7.789, 24.475], [0.78, 8.976, 18.479], [0.372, 6.042, 22.517], [5.62, 9.543, 22.519], [5.978, 5.815, 18.972], [0.417, 4.29, 24.472], [8.146, 2.54, 22.714], [8.148, 6.041, 22.712], [3.083, 3.882, 19.25], [6.791, 7.372, 20.859], [8.961, 8.024, 14.844], [1.635, 4.096, 20.867], [4.92, 6.429, 20.558], [9.7, 4.608, 20.514], [7.086, 9.874, 19.182], [8.476, 4.291, 24.525], [8.069, 5.95, 20.124], [5.617, 2.542, 22.518], [3.228, 7.791, 24.526], [1.084, 0.801, 20.722], [1.623, 7.95, 20.753], [0.367, 2.539, 22.514], [9.621, 2.539, 24.102], [3.225, 4.291, 24.53], [4.398, 8.168, 19.576], [5.667, 4.289, 24.474], [9.624, 9.54, 24.105], [9.051, 0.203, 20.198], [9.621, 6.039, 24.102], [0.42, 0.792, 24.474], [8.182, 3.87, 17.336], [1.785, 4.291, 23.001], [2.898, 9.541, 22.715], [2.536, 7.851, 18.714], [5.62, 6.04, 22.518], [0.936, 5.872, 18.359], [2.946, 6.074, 19.667], [9.444, 2.703, 18.593], [8.478, 0.792, 24.529], [4.372, 9.541, 24.104], [7.035, 0.791, 23.004], [6.52, 2.726, 15.812], [0.145, 9.503, 20.347], [6.916, 7.185, 15.223], [9.499, 10.239, 16.617], [2.895, 2.541, 22.716], [2.899, 6.04, 22.715], [5.747, 2.768, 20.418], [5.668, 0.792, 24.476], [1.784, 0.79, 23.0], [0.683, 6.012, 20.394], [2.103, 7.928, 16.542], [8.147, 9.541, 22.721], [1.786, 7.79, 23.001], [4.464, 4.389, 20.695], [8.478, 7.788, 24.529], [0.419, 7.792, 24.473], [7.034, 4.29, 23.001], [10.236, 6.541, 16.446], [0.056, 8.55, 16.29], [0.125, 2.683, 20.358], [7.116, 4.95, 15.763], [9.694, 1.051, 16.533], [3.725, 9.162, 17.495], [6.031, 10.314, 16.577], [8.439, 5.525, 18.235], [5.269, 6.508, 14.369], [3.023, 8.945, 16.344], [10.356, 4.189, 16.956], [2.184, 0.655, 13.699], [3.159, 9.735, 15.261], [5.568, 4.665, 18.332], [6.354, 8.962, 14.631], [1.393, 4.999, 12.671], [6.204, 3.993, 15.344], [3.962, 5.209, 12.875], [9.888, 7.964, 12.581], [9.061, 7.585, 13.573], [4.771, 5.336, 13.966], [7.396, 1.711, 15.509], [6.459, 10.123, 15.303], [2.037, 10.09, 14.539], [6.456, 3.552, 18.451], [1.279, 2.99, 18.64], [0.187, 2.883, 17.702], [0.149, 5.568, 17.263], [6.589, 7.609, 17.086], [7.696, 0.196, 20.033], [8.547, 9.941, 11.631], [8.611, 1.929, 16.148], [0.322, 1.749, 16.845]]}, "structure_after_r2SCAN": {"cell_angstrom": [10.5, 10.5, 30.0], "elements": "Si O Si O O Si Si O Si O O O O Si O Si O O O O Si O Si O O Si Si Si O O O O Si O O Si O O O Si O O O Si O Si O O O O O O O Si Si O O O O O O O Si Si Si O Si O O Si O O O Hf O O O Hf Hf O Hf O O O O O O O O O O Hf O O O Hf O O O Hf O O O O O Hf O O O Hf O Hf O Hf Hf O Hf O O O O O Hf Hf O Hf Hf O O O Hf O Hf Hf O O Hf O O O Hf O Hf Hf O B O O O O B O O O B O O B O O B B B B B O O B B O B O O O", "tags": "000011000110111111111010000111101010110101001101010011001110000000001100122111212212122122211111112122112221221221221211122211112212211221222111111111111111111111111111111111", "positions_angstrom": [[4.75, 7.036, 8.817], [2.42, 5.132, 6.071], [0.911, 1.338, 6.336], [9.968, 1.146, 5.567], [6.638, 0.88, 14.926], [7.193, 5.476, 9.482], [4.015, 5.354, 6.449], [6.361, 6.863, 9.027], [9.177, 10.267, 6.0], [10.288, 8.428, 10.033], [5.186, 2.113, 11.63], [8.077, 5.046, 8.17], [4.92, 4.331, 14.652], [4.072, 0.976, 11.05], [6.439, 4.091, 10.094], [9.999, 9.151, 11.472], [2.814, 5.087, 10.493], [8.071, 6.572, 13.365], [4.443, 0.933, 9.481], [2.261, 8.592, 9.614], [1.543, 4.739, 9.541], [4.184, 5.686, 8.058], [3.244, 8.429, 10.91], [8.884, 2.545, 8.282], [4.571, 6.675, 5.661], [6.017, 2.934, 6.424], [1.333, 4.062, 6.665], [8.227, 0.859, 10.909], [2.501, 7.398, 11.963], [3.922, 4.748, 17.898], [3.885, 9.844, 11.442], [9.097, 10.41, 7.64], [0.35, 3.914, 12.09], [2.568, 8.235, 5.68], [2.606, 1.554, 11.382], [8.727, 3.839, 7.309], [0.684, 10.206, 11.847], [7.02, 0.797, 9.854], [7.56, 3.459, 6.219], [8.098, 5.317, 12.295], [10.188, 4.301, 6.672], [7.807, 2.2, 11.711], [1.618, 2.688, 5.83], [0.97, 7.788, 9.033], [0.95, 6.19, 9.12], [1.431, 1.048, 12.401], [4.386, 8.223, 7.757], [0.5, 2.373, 12.589], [6.209, 0.022, 7.676], [9.64, 1.004, 10.104], [0.701, 8.116, 7.498], [10.209, 9.089, 5.48], [0.457, 3.952, 10.459], [2.703, 5.75, 11.994], [6.171, 10.5, 6.046], [0.667, 1.459, 7.936], [8.092, 5.905, 10.781], [6.801, 4.35, 12.576], [4.388, 7.455, 10.315], [5.818, 1.536, 5.585], [7.659, 10.104, 5.47], [1.819, 3.884, 8.186], [4.148, 8.184, 6.134], [5.887, 1.155, 8.786], [1.2, 8.951, 6.194], [4.926, 4.071, 6.032], [9.696, 1.158, 8.526], [5.078, 9.391, 5.545], [9.422, 4.465, 12.584], [6.468, 3.156, 11.478], [1.77, 10.483, 6.206], [5.759, 2.565, 7.995], [3.7, 2.437, 19.671], [3.986, 2.782, 24.248], [-0.014, 9.786, 22.66], [6.656, 4.564, 21.091], [6.598, 1.327, 20.902], [5.592, 8.94, 18.204], [6.652, 8.032, 23.145], [0.631, 9.689, 14.968], [3.988, 6.281, 24.247], [2.843, 1.033, 24.67], [9.258, 7.562, 20.405], [5.285, 8.03, 24.618], [0.562, 9.188, 18.608], [-0.012, 6.284, 22.66], [5.236, 9.785, 22.662], [5.526, 6.136, 19.032], [0.033, 4.532, 24.615], [7.762, 2.782, 22.856], [7.764, 6.282, 22.855], [2.684, 4.089, 19.364], [6.401, 7.598, 20.967], [8.844, 8.183, 14.788], [1.28, 4.331, 21.002], [4.534, 6.671, 20.71], [9.337, 4.831, 20.722], [6.711, 10.054, 19.338], [8.092, 4.532, 24.668], [7.729, 6.167, 20.306], [5.233, 2.783, 22.661], [2.844, 8.033, 24.669], [0.739, 1.043, 20.882], [1.256, 8.155, 20.934], [-0.017, 2.781, 22.657], [9.237, 2.781, 24.244], [2.841, 4.533, 24.672], [4.017, 8.452, 19.723], [5.283, 4.531, 24.617], [9.24, 9.781, 24.248], [8.698, 0.345, 20.335], [9.237, 6.281, 24.245], [0.036, 1.033, 24.617], [7.772, 3.998, 17.551], [1.401, 4.532, 23.144], [2.514, 9.783, 22.858], [2.267, 7.994, 18.774], [5.236, 6.282, 22.66], [0.519, 5.993, 18.504], [2.564, 6.3, 19.789], [9.052, 2.89, 18.805], [8.094, 1.034, 24.672], [3.988, 9.782, 24.246], [6.651, 1.032, 23.146], [6.163, 2.944, 16.074], [-0.143, 9.742, 20.476], [6.888, 7.322, 15.301], [9.12, 10.335, 16.792], [2.511, 2.783, 22.859], [2.515, 6.281, 22.858], [5.357, 2.989, 20.553], [5.284, 1.034, 24.619], [1.4, 1.032, 23.143], [0.325, 6.259, 20.53], [1.681, 7.955, 16.641], [7.763, 9.783, 22.864], [1.402, 8.032, 23.144], [4.094, 4.638, 20.784], [8.094, 8.03, 24.671], [0.035, 8.034, 24.616], [6.65, 4.532, 23.144], [9.763, 6.7, 16.63], [-0.272, 8.702, 16.432], [-0.244, 2.926, 20.527], [6.883, 5.116, 15.894], [9.278, 1.157, 16.762], [3.77, 8.414, 17.268], [5.664, 10.339, 16.799], [8.061, 5.634, 18.456], [5.275, 6.656, 14.324], [2.84, 8.613, 16.276], [9.937, 4.329, 17.094], [2.141, 0.599, 13.778], [2.98, 9.488, 15.255], [5.129, 4.938, 18.461], [6.177, 9.078, 14.813], [1.434, 4.985, 12.673], [5.955, 4.185, 15.48], [4.025, 5.36, 12.774], [9.874, 7.968, 12.589], [9.005, 7.633, 13.565], [4.749, 5.503, 13.924], [6.953, 1.855, 15.776], [6.119, 10.219, 15.517], [1.879, 10.078, 14.656], [6.007, 3.823, 18.628], [0.888, 3.183, 18.782], [-0.217, 3.049, 17.87], [-0.294, 5.708, 17.426], [6.753, 7.776, 17.175], [7.337, 0.382, 20.174], [8.545, 9.942, 11.63], [8.157, 1.999, 16.445], [-0.11, 1.876, 17.058]]}, "run_times": ["melt and quench of 2 cells with the learned potential PET-MAD, 64 runs (174 atoms): 2,327 to 4,877 s each on 4 vCPUs (AMD EPYC, Intel Xeon).", "r²SCAN relaxation, 128 runs (174 atoms): 106 to 581 s each on 16 vCPUs (AMD EPYC, Intel Xeon).", "HSE06 single point, 4 runs (174 atoms): 406 to 969 s each on 16 vCPUs (AMD EPYC, Intel Xeon)."]}